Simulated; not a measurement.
{"formula": "Y3Ni6Sn5", "space_group": "Immm", "property": "relaxed structure and formation energy", "method": {"name": "r²SCAN", "program": "dft", "known_error": "On alloys and other crystals with few anions or none in our tests, it missed measured formation enthalpies by 0.05 eV per atom and volumes by 1.5% on average. Its competing phases and elements may have used any of our builds. Put on one zero, their energies agreed within 0.13 meV per atom in nine of ten, but about one magnetic run in fifty ended in another state."}, "notes": ["A learned potential took the relaxation's first steps, and DFT finished it. No distortion of lower symmetry was looked for, except any that an order of spins or orbitals brings, so the crystal may be unstable against one.", "The values with spin–orbit coupling rest on a further run, with no atom moved. All the others leave it out.", "The hull is built from a list of measured and predicted phases of these elements, in the same method. Most of those were relaxed by a learned potential and then loosely by DFT, which in a few left the potential's cell as it was.", "In our tests the cohesive energies of 22 transition metals missed by 0.4 eV per atom on average, and a compound carries its elements' errors in proportion.", "The states at the Fermi level are averaged over about 0.1 eV.", "A label such as Y1 counts that element's sites, in the structure's order.", "The formation energy is relative to hcp Y (ferromagnetic in r²SCAN, unlike the real metal; the moments lower that metal by about 40 meV per Y atom), ferromagnetic fcc Ni and grey Sn.", "Our list of phases has no other structure of this formula, so none was compared.", "r²SCAN puts grey tin, the reference for Sn, about 0.1 eV per atom too far below white tin, the metal (against the real difference in Mehl et al., arXiv:2010.07168). So a metal's formation energy can be about 0.1 eV too high for each Sn atom, as our fit to measured intermetallics also finds, with a wide scatter. That changes its energy above the hull only where elemental Sn is a competing phase."], "values": {"formation_energy_eV_per_atom": -0.515, "energy_above_hull_meV_per_atom": 17, "cohesive_energy_eV_per_atom": 4.56, "band_gap_eV": 0.0, "states_at_fermi_level_per_eV_per_atom": 0.79, "unenhanced_sommerfeld_coefficient_mJ_per_K2_per_mol_of_atoms": 1.87, "density_g_per_cm3": 7.9, "volume_Å3_per_atom": 18.2, "magnetic_order": "none", "formation_energy_with_spin_orbit_eV_per_atom": -0.515, "band_gap_with_spin_orbit_eV": 0.0, "states_at_fermi_level_with_spin_orbit_per_eV_per_atom": 0.8, "dimensions_of_bonding": 3, "is_polar": false, "nearest_neighbours_Å": {"Ni–Sn": 2.53, "Y–Ni": 2.9}, "neighbours": {"Y1": "4 Ni at 3.02 Å, 8 Sn at 3.36 Å and 2 Y at 3.84 Å [4 more Ni at 3.74 Å]", "Y2": "8 Ni (2 at 2.90, 4 at 3.16 and 2 at 3.61 Å), 8 Sn (2 at 3.16, 4 at 3.17 and 2 at 3.29 Å) and 1 Y at 3.84 Å", "Ni1": "4 Sn (2 at 2.58 and 2 at 2.78 Å), 4 Ni at 2.61 Å and 2 Y at 2.90 Å", "Ni2": "4 Sn (2 at 2.53, 1 at 2.56 and 1 at 2.72 Å), 3 Ni (2 at 2.61 and 1 at 2.83 Å) and 4 Y (1 at 3.02, 2 at 3.16 and 1 at 3.61 Å)", "Sn1": "8 Ni (4 at 2.56 and 4 at 2.78 Å) and 4 Y at 3.16 Å", "Sn2": "4 Ni (2 at 2.53, 1 at 2.58 and 1 at 2.72 Å), 1 Sn at 3.05 Å and 5 Y (2 at 3.17, 1 at 3.29 and 2 at 3.36 Å)"}, "lowest_mixture_of_other_formulas": [{"formula": "YNiSn", "space_group": "Pnma", "share_of_atoms": 0.643, "formation_energy_eV_per_atom": -0.708, "structure_is_from": "the Materials Project"}, {"formula": "Ni3Sn2", "space_group": "Pnma", "share_of_atoms": 0.357, "formation_energy_eV_per_atom": -0.215, "structure_is_from": "the Materials Project"}], "energy_above_that_mixture_meV_per_atom": 17}, "structure": {"cell": {"a": 4.314, "b": 9.609, "c": 12.29}, "sites": [["Y", "2a", 0, 0, 0], ["Y", "4i", 0, 0, 0.3121], ["Ni", "4h", 0, 0.1822, 0.5], ["Ni", "8l", 0, 0.2782, 0.1151], ["Sn", "2d", 0.5, 0, 0.5], ["Sn", "8l", 0, 0.3411, 0.3305]], "relaxed_in": "r²SCAN", "before_relaxation": {"source": "a calculated one from the Alexandria database", "space_group": "Immm", "cell": {"a": 4.367, "b": 9.658, "c": 12.365}, "sites": [["Y", "2a", 0, 0, 0], ["Y", "4i", 0, 0, 0.3117], ["Ni", "4h", 0, 0.1812, 0.5], ["Ni", "8l", 0, 0.2771, 0.1155], ["Sn", "2d", 0.5, 0, 0.5], ["Sn", "8l", 0, 0.3424, 0.3306]]}}, "notes_on_the_results": {"notes": ["The relaxed crystal is itself among the listed phases, one from Alexandria.", "No lower state came from starting with parallel or opposed spins."]}, "run_times": {"relaxation_and_ground_state": ["The learned potential PET-OMat, first guess at the structure, which DFT may not use (14 atoms): 10 s on 4 vCPUs (AMD EPYC).", "r²SCAN single point, 11 runs: from 11 s (14 atoms, 144 k-points, light settings) to 3.4 min (14 atoms, 135 k-points, spin-polarised, light settings) on 4 vCPUs, summing to 11 min.", "r²SCAN single point (14 atoms, 135 k-points, spin-polarised, light settings): 8 s on 16 vCPUs (Intel Xeon 6975P-C).", "r²SCAN relaxation (14 atoms, 160 k-points, 5 steps): 55 s on 4 vCPUs (Intel Xeon Platinum 8488C).", "r²SCAN single point with band energies (14 atoms, 192 k-points, bands at 166 k-points): 3 s on one H100 GPU.", "r²SCAN single point with density of states (14 atoms, 81 k-points, 648-point k-mesh for the density of states): 20 s on 4 vCPUs (AMD EPYC).", "r²SCAN+SOC single point with density of states (14 atoms, 81 k-points, 648-point k-mesh for the density of states): 38 s on 16 vCPUs (Intel Xeon).", "Together these used 62 vCPU-minutes and 3 s of an H100."]}}